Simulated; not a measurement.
{"formula": "TiTa14Cr", "space_group": "Cmmm", "property": "relaxed structure and formation energy", "method": {"name": "r²SCAN", "program": "dft", "known_error": "On magnetic metals in our tests, it missed measured formation enthalpies by 0.08 eV per atom and volumes by 2% on average. Its competing phases and elements may have used any of our builds. Put on one zero, their energies agreed within 0.13 meV per atom in nine of ten, but about one magnetic run in fifty ended in another state."}, "notes": ["A learned potential took the relaxation's first steps, and DFT finished it. No distortion of lower symmetry was looked for, except any that an order of spins or orbitals brings, so the crystal may be unstable against one.", "The values with spin–orbit coupling rest on a further run, with no atom moved and the spins started along c. All the others leave it out.", "The hull is built from a list of measured and predicted phases of these elements, in the same method. Most of those were relaxed by a learned potential and then loosely by DFT, which in a few left the potential's cell as it was.", "In our tests the cohesive energies of 22 transition metals missed by 0.4 eV per atom on average, and a compound carries its elements' errors in proportion.", "The states at the Fermi level are averaged over about 0.1 eV.", "A label such as Ta1 counts that element's sites, in the structure's order.", "The formation energy is relative to ω-Ti (lower in r²SCAN than its usual form), bcc Ta and antiferromagnetic bcc Cr.", "Our list of phases has no other structure of this formula, so none was compared.", "r²SCAN puts the magnetic metals Cr, Fe and Co too low in energy beside many of their compounds, so one that has been made can seem unstable, most of all where that element is among its competing phases. In our tests, the formation energies of CoSb, Co₂P, Zr₂Co, HfCo₂, FeGe, FeSi and Cr₃Si lay about 0.1 to 0.2 eV per atom above measured ones, but those of Pt's alloys with Cr or Fe (CrPt₃, FePt, FePt₃ and Fe₃Pt) lay about as far below.", "r²SCAN can give a metal moments that are too large, or that the real one lacks, and can choose the wrong order."], "structure": {"cell": {"a": 6.592, "b": 9.28, "c": 9.263}, "sites": [["Ti", "2a", 0, 0, 0], ["Ta", "2c", 0.5, 0, 0.5], ["Ta", "2d", 0, 0, 0.5], ["Ta", "4e", 0.25, 0.25, 0], ["Ta", "4f", 0.25, 0.25, 0.5], ["Ta", "8n", 0, 0.2483, 0.2474], ["Ta", "8o", 0.2533, 0, 0.245], ["Cr", "2b", 0.5, 0, 0]], "relaxed_in": "r²SCAN", "before_relaxation": {"source": "a guess, made by putting other elements into a known structure and scaling its cell", "space_group": "Cmmm", "cell": {"a": 6.589, "b": 9.253, "c": 9.254}, "sites": [["Ti", "2a", 0, 0, 0], ["Ta", "2c", 0.5, 0, 0.5], ["Ta", "2d", 0, 0, 0.5], ["Ta", "4e", 0.25, 0.25, 0], ["Ta", "4f", 0.25, 0.25, 0.5], ["Ta", "8n", 0, 0.2445, 0.25], ["Ta", "8o", 0.2576, 0, 0.2437], ["Cr", "2b", 0.5, 0, 0]]}}, "values": {"formation_energy_eV_per_atom": 0.046, "energy_above_hull_meV_per_atom": 55, "cohesive_energy_eV_per_atom": 7.43, "band_gap_eV": 0.0, "states_at_fermi_level_per_eV_per_atom": 1.12, "unenhanced_sommerfeld_coefficient_mJ_per_K2_per_mol_of_atoms": 2.64, "density_g_per_cm3": 15.43, "volume_Å3_per_atom": 17.71, "magnetic_order": "ferrimagnetic", "kind_of_order_is_decided_in_this_method": true, "net_moment_μB_per_formula_unit": 0.11, "formation_energy_with_spin_orbit_eV_per_atom": 0.043, "band_gap_with_spin_orbit_eV": 0.0, "states_at_fermi_level_with_spin_orbit_per_eV_per_atom": 1.15, "dimensions_of_bonding": 3, "is_polar": false, "nearest_neighbours_Å": {"Ta–Cr": 2.79, "Ta–Ta": 2.82, "Ti–Ta": 2.82}, "neighbours": {"Ti": "12 Ta (4 at 2.82, 4 at 2.85 and 4 at 3.25 Å) and 2 Cr at 3.30 Å", "Ta1, Ta2 and Ta4": "14 Ta (8 at 2.85 to 2.89 and 6 at 3.28 to 3.31 Å)", "Ta3": "10 Ta (4 at 2.82, 4 at 3.25 and 2 at 3.30 Å), 2 Ti at 2.85 Å and 2 Cr at 2.85 Å", "Ta5": "12 Ta (8 at 2.82 to 2.86 and 4 at 3.28 to 3.31 Å), 1 Ti at 3.25 Å and 1 Cr at 3.27 Å", "Ta6": "1 Cr at 2.79 Å, 1 Ti at 2.82 Å and 12 Ta (6 at 2.85 to 2.89 and 6 at 3.25 to 3.34 Å)", "Cr": "12 Ta (4 at 2.79, 4 at 2.85 and 4 at 3.27 Å) and 2 Ti at 3.30 Å"}, "lowest_mixture_of_other_formulas": [{"formula": "Ta", "space_group": "P-42_1m", "share_of_atoms": 0.875, "formation_energy_eV_per_atom": -0.01, "lies_below_the_elements_reference": true, "structure_is_from": "the Materials Project"}, {"formula": "Cr", "share_of_atoms": 0.062}, {"formula": "Ti", "share_of_atoms": 0.062}], "energy_above_that_mixture_meV_per_atom": 55}, "run_times": {"relaxation_and_ground_state": ["The learned potential PET-OMat, first guess at the structure, which DFT may not use (16 atoms): 12 s on 4 vCPUs (AMD EPYC).", "r²SCAN single point (16 atoms, 32 k-points, spin-polarised): 97 s on 4 vCPUs (Intel Xeon).", "r²SCAN single point (16 atoms, 144 k-points, spin-polarised, light settings): 66 s on 16 vCPUs (Intel Xeon).", "r²SCAN relaxation, 5 runs: from 26 s (16 atoms, 144 k-points, 6 steps) to 2.3 min (16 atoms, 768 k-points, spin-polarised, 4 steps) on 16 vCPUs (Intel Xeon), summing to 7.2 min.", "r²SCAN single point (16 atoms, 144 k-points, light settings): 28 s on 4 vCPUs (Intel Xeon).", "r²SCAN single point, 14 runs (spin-polarised): from 18 s (16 atoms, 180 k-points, light settings) to 2.7 min (32 atoms, 90 k-points, light settings) on 16 vCPUs (Intel Xeon), summing to 17 min.", "r²SCAN single point with band energies (16 atoms, 768 k-points, bands at 140 k-points, spin-polarised): 1.9 min on 16 vCPUs (Intel Xeon).", "r²SCAN single point with density of states (16 atoms, 108 k-points, 864-point k-mesh for the density of states, spin-polarised): 36 s on 16 vCPUs (Intel Xeon).", "r²SCAN+SOC single point with density of states (16 atoms, 108 k-points, 864-point k-mesh for the density of states): 3.1 min on 16 vCPUs (Intel Xeon).", "Together these used 8.5 vCPU-hours."]}}